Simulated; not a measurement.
{"formula": "In3TiCl6", "space_group": "P2_1/c", "property": "magnetic ground state among collinear orders", "method": {"name": "r²SCAN+U+rVV10 (U = 1.4 eV on Ti)", "program": "dft", "known_error": "On oxides and halides with a U in our tests, it told rightly whether a magnet has a net moment or is an antiferromagnet in 158 of 184, missed measured ordered moments by 0.3 μB on average, and gave an order to 10 of 11 that really have none. Its competing phases and elements may have used any of our builds. Put on one zero, their energies agreed within 0.13 meV per atom in nine of ten, but about one magnetic run in fifty ended in another state."}, "notes": ["The moments are spins alone, and a site's is that within a sphere whose radius is about 0.4 of its atom's shortest bond.", "In our tests on five chlorides and bromides, the gap in r²SCAN with a U was up to 1.5 eV too narrow.", "A U can give moments to a compound with one d electron that really has none, as it does the metal SrVO₃, and VO₂, whose ions really pair."], "caution": "Some of these results are doubtful; see the notes after them.", "structure": {"cell": {"a": 6.617, "b": 8.523, "c": 10.886, "beta": 117.58}, "sites": [["In", "2a", 0, 0, 0], ["In", "4e", 0.1939, 0.0755, 0.7504], ["Ti", "2d", 0.5, 0, 0.5], ["Cl", "4e", 0.1594, 0.1434, 0.4762], ["Cl", "4e", 0.2754, 0.7325, 0.9109], ["Cl", "4e", 0.4202, 0.0874, 0.2672]], "relaxed_in": "r²SCAN+U+rVV10 (U = 1.4 eV on Ti)", "starting_structure": "a calculated one from the Alexandria database"}, "values": {"magnetic_order": "ferromagnetic", "kind_of_order_is_decided_in_this_method": false, "net_moment_μB_per_formula_unit": 1.0, "magnetisation_T": 0.043, "site_moments_μB": {"Ti": 0.83}, "list_of_orders": [{"order": "parallel spins", "energy_meV_per_magnetic_atom": 0}, {"order": "spins opposed in all of the Ti–Ti pairs at 6.62 Å and none at 6.91 Å", "energy_meV_per_magnetic_atom": 0.1}, {"order": "spins opposed in all of the Ti–Ti pairs at 6.62 Å and all at 6.91 Å", "energy_meV_per_magnetic_atom": 0.3}, {"order": "spins opposed in none of the Ti–Ti pairs at 6.62 Å and half at 6.91 Å", "energy_meV_per_magnetic_atom": 0.3}]}, "ground_state": {"method": "r²SCAN+U+rVV10", "program": "dft", "energy_above_hull_meV_per_atom": 6}, "notes_on_the_results": {"notes": ["By their coarse meshes of k-points, the list's energies can be several meV off.", "The lowest orders that were compared lie within 1 meV per magnetic atom of each other, so in this method the crystal would order only below about 10 K, if at all, unless other pairs of spins couple more strongly.", "The magnetic order is undecided, since the lowest states are too close to rank with confidence. One of them has opposed spins and no net moment, and the values are for another.", "This is the lowest state found from 12 collinear starts. The list's distances and energies, per Ti, are from rougher runs with fewer k-points, on the structure relaxed from parallel spins. With the full k-points, and relaxed only where that promised a gain, the best other state lies 0.1 meV per Ti higher. The gap depends on the order: in r²SCAN+U+rVV10 and on the same k-points, another state, with opposed spins and no net moment, has a gap that is 0.13 eV wider. The list leaves out further states, from +0.4 up.", "The electrons with a U may settle in several states, and this is the lowest that a search found in this cell."]}}